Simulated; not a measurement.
{"formula": "Ba3BN3", "space_group": "P4/mmm", "property": "Raman spectrum", "method": {"name": "harmonic modes at Γ, from force constants, Born charges and Raman tensors by perturbation theory in r²SCAN, with Placzek's formula for a powder's areas at 532 nm and 300 K, off resonance", "program": "The DFT code, with our own scripts for the modes, their symmetries and their areas", "known_error": "In our tests on 40 insulators, half of 110 measured Raman lines were met within 1.4%, and nine in ten within 7%; none of those crystals had an imaginary mode at Γ."}, "notes": ["Strongest means of largest area. Widths aren't calculated, and a narrow line may stand taller.", "Only a few kinds of bond are examined in naming a mode's motion, so it may also stretch others."], "caution": "Some of these results are doubtful; see the notes after them.", "structure": {"cell": {"a": 4.127, "c": 8.67}, "sites": [["Ba", "1a", 0, 0, 0], ["Ba", "2h", 0.5, 0.5, 0.29], ["B", "1b", 0, 0, 0.5], ["N", "1c", 0.5, 0.5, 0], ["N", "2g", 0, 0, 0.3439]], "relaxed_in": "r²SCAN", "starting_structure": "a calculated one from the Open Quantum Materials Database"}, "values": {"lines_allowed_by_symmetry": 4, "strongest_line_cm-1": null, "strongest_line_percent_of_area": null, "strongest_line_efficiency_1e-9_per_cm_per_sr": null, "total_efficiency_1e-9_per_cm_per_sr": null, "lines": [{"frequency_cm-1": 43, "symmetry": "Eg", "area_percent_of_strongest": null, "kinetic_energy_and_motion": "Ba 90%"}, {"frequency_cm-1": 146, "symmetry": "Eg", "area_percent_of_strongest": null, "kinetic_energy_and_motion": "N 90%; turns BN₂ groups"}, {"frequency_cm-1": 158, "symmetry": "A1g", "area_percent_of_strongest": null, "kinetic_energy_and_motion": "Ba 100%"}, {"frequency_cm-1": 1015, "symmetry": "A1g", "area_percent_of_strongest": null, "kinetic_energy_and_motion": "N 100%; stretches B–N symmetrically"}], "optical_modes_by_where_symmetry_allows_them": {"Raman": "2A1g + 2Eg", "infrared": "4A2u + 4Eu"}, "mean_electronic_permittivity": 5.66}, "ground_state": {"method": "r²SCAN", "program": "dft", "energy_above_hull_meV_per_atom": 8, "magnetic_order": "none"}, "notes_on_the_results": {"notes": ["Its lines under 50 cm⁻¹ aren't counted among the strongest, in the shares or in the efficiencies. They lie close to the laser's own line, and their areas go nearly as the inverse square of an unsure frequency. As calculated, and in percent of the strongest line above 50 cm⁻¹, the area is 53 at 43 cm⁻¹.", "By the unsettled areas, the line of largest area above 50 cm⁻¹, at 158 cm⁻¹ and of symmetry A1g, has an efficiency of 1438 × 10⁻⁹ per cm and steradian, and 43% of the area of all the lines above 50 cm⁻¹. Together, they have 3341 × 10⁻⁹ per cm and steradian.", "The line at 1015 cm⁻¹ is 85% as strong as the strongest, so a small error could make them change places.", "No strongest line or area counts as a value, since the structure is unstable as calculated.", "In the vibration at 158 cm⁻¹, with the largest move of an atom taken as 0.1 Å, the first-order changes of length include −0.02 to +0.10 Å for Ba–N (2.51 to 2.98 Å long, and changing most at 2.51).", "For the three strongest lines above 50 cm⁻¹ by the unsettled areas, the sites with at least 15% of the kinetic energy are: Ba2 (100%) in the A1g line at 158 cm⁻¹; N2 (100%) in the A1g line at 1015 cm⁻¹; N2 (90%) in the Eg line at 146 cm⁻¹. An element's sites are numbered in the structure's order.", "With a least direct gap of only 0.84 eV in r²SCAN, the Raman strengths are rough, and in our test a gap of 1.2 eV gave ZnO the wrong strongest line. They grow fast as a gap narrows, so any error in the gap shows in them, and a laser of 2.33 eV that is near the real gap, or above it, gives other strengths, by resonance.", "An imaginary frequency means that in r²SCAN the crystal would distort along that vibration. Moving the atoms along the vibration at 122i cm⁻¹ would lower the space group to Amm2 or Pmm2, or further, depending on how its components are combined.", "An imaginary mode, Eu at 122i cm⁻¹, isn't Raman-active, and so isn't among the lines.", "Its harmonic spectrum, by frozen waves, has a mode of 129i cm⁻¹ at Z, so the crystal may distort at 0 K, and all of this is for the undistorted structure.", "The remaining notes are on the crystal's structure and ground state.", "At its size, the gap in r²SCAN is typically 20 to 40% too narrow, by our tests, and can be under half the real one."]}, "run_times": {"this_property": ["r²SCAN DFPT Γ-point phonons, permittivity and Born charges with their ground state (7 atoms, 144 k-points, 864-point k-mesh for the density and further k-points of its own for the field's response): 27 s on 16 vCPUs (AMD EPYC).", "r²SCAN DFPT Raman tensors and χ⁽²⁾ with their ground state (7 atoms, 108 k-points, 1,372-point k-mesh for the density and further k-points of its own for the field's response): 2.1 min on 16 vCPUs (Intel Xeon).", "Together these used 41 vCPU-minutes."]}}